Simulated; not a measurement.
{"formula": "SrCaHfTiO6", "space_group": "F-43m", "property": "large polarons", "method": {"name": "r²SCAN, by Fröhlich's model and Feynman's solution of it, from the band masses, the Born charges and the vibrations at Γ", "program": "dft", "known_error": "In our tests on six simple semiconductors and halides, the electrons' coupling lay within 20% of the value that follows from measurements in five (listed by Devreese, arXiv:cond-mat/0004497) and was half of it in CuCl (whose measured phonon we took from memory), and holes, edges of d or f bands and compounds of Pb, Bi or Po weren't tested."}, "notes": ["Spin–orbit coupling is left out. Where an edge is made of the levels of Hf, other than s levels, it can change that carrier's mass severalfold, and the other values change with the mass.", "Masses are in electron masses, at the polar phonons' energy from each band edge, and α is the Fröhlich coupling. The model leaves out short-range forces, which can trap a carrier whatever its α.", "The remaining notes are on the crystal's structure and ground state.", "In a wide-gap oxide of Ti, V, Nb, Ta, Mo or W, the gap in r²SCAN is typically 0 to 15% below the measured edge of absorption, by our tests."], "caution": "Some of these results are doubtful; see the notes after them.", "values": {"electron_frohlich_coupling": null, "electron_polaron_binding_meV": null, "electron_polaron_mass_m_e": null, "hole_frohlich_coupling": null, "hole_polaron_binding_meV": null, "hole_polaron_mass_m_e": null, "mean_longitudinal_polar_phonon_meV": null}, "structure": {"cell": {"a": 7.976}, "sites": [["Sr", "4a", 0, 0, 0], ["Ca", "4b", 0.5, 0.5, 0.5], ["Hf", "4c", 0.25, 0.25, 0.25], ["Ti", "4d", 0.75, 0.75, 0.75], ["O", "24g", 0.5066, 0.25, 0.25]], "relaxed_in": "r²SCAN", "starting_structure": "a calculated one from the Alexandria database"}, "ground_state": {"method": "r²SCAN", "program": "dft", "energy_above_hull_meV_per_atom": 79, "magnetic_order": "none"}, "notes_on_the_results": {"notes": ["A vibration at Γ is imaginary, at 191i cm⁻¹, so the crystal would distort. That vibration's kinetic energy is 100% O.", "ε∞ is 4.73. What follows is for the undistorted crystal, and leaves out any vibration that stays imaginary with the long wave's own field. By the others, 1/ε∞ − 1/ε₀, as a mean over directions, is 0.260, which is over 1/ε∞, as it can be only in an unstable crystal. The longitudinal polar modes that screen most lie between 9 and 99 meV. One mean stands for them only roughly. Of all this, only ε∞ counts as a value.", "Electrons, at Γ: the conductivity mass is 0.74, and α uses ⟨√m⟩² = 0.83, over 3 bands. Summed over the polar modes, α is 4.54, and with a mean phonon of 46 meV the length √(ħ/2mω) is 10.0 Å. The polaron is bound by 223 meV, and its mass is 2.7. The bands' mixing, which is left out, would make the polaron heavier. By direction and band, the masses run from about 0.46 to 4.6 or more, so one mass stands for them only roughly. None of these numbers for the electrons counts as a value, since the crystal would distort.", "Holes, at Γ: the conductivity mass is 1.9, and α uses ⟨√m⟩² = 1.7, over 3 bands. Summed over the polar modes, α is 6.56, and with a mean phonon of 46 meV the length √(ħ/2mω) is 6.9 Å. The polaron is bound by 344 meV, and its mass is 24. The bands' mixing, which is left out, would make the polaron heavier. By direction and band, the masses run from about 0.86 to 11 or more, so one mass stands for them only roughly. The polaron's binding and mass are unsure, since so strongly coupled a carrier may well trap itself and hop, which a large polaron's model doesn't describe. None of these numbers for the holes counts as a value, since the crystal would distort."]}, "run_times": {"this_property": ["r²SCAN DFPT Γ-point phonons, permittivity and Born charges with their ground state (10 atoms, 4×4×4 k-mesh, further k-points of its own for the field's response): 56 s on 4 vCPUs (Intel Xeon).", "r²SCAN single point with band energies (10 atoms, 4×4×4 k-mesh, bands at 49 k-points): 16 s on 4 vCPUs (Intel Xeon).", "Together these used 4.8 vCPU-minutes."]}}